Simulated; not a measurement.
{"material": "amorphous Ge₃₉Si₈Te₃₁.₃Se₂₁.₇", "family": "chalcogenide glasses", "design": {"Ge": 39, "As": 0, "Sb": 0, "Si": 8, "Ga": 0, "chalcogens": {"Te": 59, "Se": 41}}, "nominal_atomic_percent": {"Ge": 39, "Si": 8, "Te": 31.27, "Se": 21.73}, "method": "A learned potential (a NEP fitted to r²SCAN-D3) cooled 16 melts of about 400 atoms from 1400 K at 0.5 K/ps in LAMMPS. The melts were cooled under 0.1 GPa, which was then released. The densities and neighbours are the potential's, at 300 K, over the 16 that stayed amorphous. The mean coordination counts an atom's neighbours, which lie within 1.18 times the sum of the covalent radii. The neighbours are counted in the same way. The rest are means over small cells, which the potential quenched faster. r²SCAN-D3 in the DFT code relaxed the atoms without spin, in a cell whose volume the potential had set, and HSE06 was run on the result. A gap lies between a cell's highest filled and lowest empty levels at Γ. The gap without tail states leaves about four orbitals per hundred atoms out of each band. The formation energy is from the elements' crystals, with no correction. The quench is many orders of magnitude faster than any real melt's, and the glass has no hydrogen or pores, so a deposited film may be denser or lighter. This composition may crystallise or unmix when it is really melted. In tests r²SCAN-D3 lowered the potential's resting cells by 20 to 75 meV/atom, so the potential's structures are approximate.", "check_against_measurements": {"summary": "This method's density was compared with 44 bulk chalcogenide glasses. It was 5% low on average and 12% low at worst, and a change between any two was off by 4.4% (root mean square). Between like glasses of one series it did no better than keeping the volume of an atom constant. The error follows the composition, for a reason that is unchecked. Ge–As–Se glasses with at most 25% Ge and at least 60% Se were 6 to 10% too light and GeS₂ 12%, while selenides with 33 to 40% Ge were within 2%, glasses with Ga within about 3%, and tellurides 0 to 5% too light. The number density is the same quantity over the known mean mass, so it has the same errors. No deposited film was compared, and nor was any gap, formation energy or coordination number.", "properties": {"density": {"bar": "met", "least_change_taken_as_resolved": "13%"}, "number density": {"bar": "met", "least_change_taken_as_resolved": "13%"}}}, "density_g_per_cm3": {"mean": 4.763, "standard_error": 0.007}, "atoms_per_nm3": {"mean": 32.73, "standard_error": 0.05}, "mean_coordination": {"mean": 2.998, "standard_error": 0.006}, "formation_energy_ev_per_atom": {"mean": -0.043, "standard_error": 0.005}, "r2scan_gap_ev": {"mean": 0.604, "standard_error": 0.081}, "r2scan_gap_without_tail_states_ev": {"mean": 1.23, "standard_error": 0.036}, "hse06_gap_ev": {"mean": 0.86, "standard_error": 0.109}, "hse06_gap_without_tail_states_ev": {"mean": 1.576, "standard_error": 0.032}, "each_glass_density_g_per_cm3": [4.752, 4.791, 4.778, 4.781, 4.816, 4.733, 4.724, 4.713, 4.74, 4.798, 4.786, 4.752, 4.751, 4.749, 4.749, 4.793], "neighbours": {"Ge": {"Ge": {"number": 1.077, "distance_angstrom": 2.558}, "Si": {"number": 0.067, "distance_angstrom": 2.431}, "Se": {"number": 0.744, "distance_angstrom": 2.501}, "Te": {"number": 1.753, "distance_angstrom": 2.738}}, "Si": {"Ge": {"number": 0.326, "distance_angstrom": 2.431}, "Si": {"number": 0.168, "distance_angstrom": 2.357}, "Se": {"number": 2.355, "distance_angstrom": 2.293}, "Te": {"number": 1.15, "distance_angstrom": 2.54}}, "Se": {"Ge": {"number": 1.334, "distance_angstrom": 2.501}, "Si": {"number": 0.866, "distance_angstrom": 2.293}}, "Te": {"Ge": {"number": 2.186, "distance_angstrom": 2.738}, "Si": {"number": 0.294, "distance_angstrom": 2.54}, "Te": {"number": 0.016, "distance_angstrom": 3.044}}}, "small_cells": {"asked": 6, "relaxed": 6, "with_hse06": 6, "whose_relaxation_ended_early": 0, "with_crystalline_order": 0}, "run_times": ["a learned potential's quench at 0.5 K/ps in LAMMPS, 4 melts to a run, 4 runs (400 atoms): 5,101 to 6,685 s each on 4 vCPUs (AMD EPYC, Intel Xeon).", "a learned potential's quench of 6 small cells in LAMMPS (79 atoms): 260 s on 4 vCPUs (AMD EPYC).", "r²SCAN-D3 relaxation, 6 runs (79 to 82 atoms): 79 to 416 s each on 16 vCPUs (AMD EPYC, Intel Xeon).", "r²SCAN-D3 single point, 6 runs (79 to 82 atoms): 10 to 34 s each on 16 vCPUs (AMD EPYC, Intel Xeon).", "HSE06 single point, 6 runs (79 to 82 atoms): 26 to 39 s each on 16 vCPUs (AMD EPYC)."]}